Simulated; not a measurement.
{"formula": "K2ZnPH", "space_group": "P2_1/m", "property": "effective masses", "method": {"name": "r²SCAN without spin–orbit coupling or phonons, as the bare bands' conductivity masses, averaged over each edge's carriers at 300 K", "program": "The DFT code and BoltzTraP2 26.3.1", "known_error": "In our tests against HSE06 with spin–orbit coupling, r²SCAN's mean masses were 8% off for the electrons of 12 semiconductors and 13% off for the holes of nine, which were mostly too light."}, "notes": ["A carrier's mass is the harmonic mean over directions.", "The distance to the next band is the least at one k-point, among the states within 0.1 eV of the edge.", "Coordinates of k are in the reciprocal axes of the conventional cell.", "The remaining notes are on the crystal's structure and ground state.", "The gap in r²SCAN is typically 20 to 30% too narrow, by our tests."], "caution": "Some of these results are doubtful; see the notes after them.", "structure": {"cell": {"a": 6.825, "b": 4.04, "c": 9.349, "beta": 109.65}, "sites": [["K", "2e", 0.1848, 0.25, 0.4056], ["K", "2e", 0.2253, 0.25, 0.9531], ["Zn", "2e", 0.5353, 0.25, 0.7519], ["P", "2e", 0.6401, 0.25, 0.2865], ["H", "2e", 0.7996, 0.25, 0.8248]], "relaxed_in": "r²SCAN", "starting_structure": "a calculated one from the Alexandria database"}, "values": {"electron_mass_mₑ": 0.57, "electron_masses_by_direction_mₑ": {"at 6° from the normal to the ab plane": 0.61, "across that direction": 0.55}, "electron_density_of_states_mass_mₑ": 0.88, "effective_density_of_conduction_states_at_300_K_per_cm3": 2.1e+19, "conduction_bottom_at": "near k = (0.3, 0, −0.25)", "distance_to_the_next_conduction_band_eV": 0.0, "hole_mass_mₑ": 1.7, "hole_masses_by_direction_mₑ": {"along b": 0.69, "along c": 3.6, "normal to the bc plane": 42}, "hole_density_of_states_mass_mₑ": 7.0, "effective_density_of_valence_states_at_300_K_per_cm3": 4.6e+20, "valence_top_at": "near k = (0.5, 0.41, −0.03)", "distance_to_the_next_valence_band_eV": 0.0}, "ground_state": {"method": "r²SCAN", "program": "dft", "energy_above_hull_meV_per_atom": 28, "magnetic_order": "none"}, "notes_on_the_results": {"notes": ["A check of the slopes at some points suggests that the interpolation makes the holes about 9% too light."]}, "run_times": {"this_property": ["r²SCAN single point with band energies, 2 runs (10 atoms, 36 k-points): 9 s (bands at 2 k-points) and 21 s (bands at 74 k-points) on 4 vCPUs (Intel Xeon).", "r²SCAN single point with band energies, 4 runs (10 atoms, 36 k-points): from 5 s (bands at 320 k-points) to 8 s (bands at 273 k-points) on 16 vCPUs, summing to 25 s.", "BoltzTraP2, band interpolation and Boltzmann transport (10 atoms, 6 bands, 559 irreducible k-points): 7 s on 4 vCPUs (Intel Xeon).", "Together these used 9.1 vCPU-minutes."]}}